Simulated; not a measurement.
{"formula": "Ni5GeTe2", "space_group": "I4/mmm", "property": "band gap", "method": {"name": "HSE06, without phonons or spin–orbit coupling", "program": "dft", "known_error": "In our tests HSE06 left no gap in two magnets that are measured to have one of about 1 eV or more."}, "notes": ["The calculation keeps the crystal's symmetry, so it could miss a gap that needs orbitals or charges to order, or atoms to pair."], "caution": "The crystal's structure or ground state is in some doubt; see the notes after the results.", "structure": {"cell": {"a": 3.64, "c": 19.217}, "sites": [["Ni", "2a", 0, 0, 0], ["Ni", "8g", 0, 0.5, 0.0868], ["Ge", "2b", 0, 0, 0.5], ["Te", "4e", 0, 0, 0.175]], "relaxed_in": "r²SCAN+rVV10", "starting_structure": "a guess, made by putting other elements into another crystal's structure, and relaxing or resizing it with learned potentials"}, "values": {"band_gap_eV": 0.0, "sizes_of_the_largest_moments_within_atomic_spheres_μB": {"Ni": 0.52}}, "ground_state": {"method": "r²SCAN+rVV10", "program": "dft", "energy_above_hull_meV_per_atom": 0, "band_gap_eV": 0.0, "band_gap_with_spin_orbit_eV": 0.0, "magnetic_order": "antiferromagnetic", "kind_of_order_is_decided_in_this_method": false}, "notes_on_the_results": {"notes": ["The remaining notes are on the crystal's structure and ground state.", "The magnetic order is undecided, since the lowest states are too close to rank with confidence. Only some starts reach its moments, and DFT often gives such a metal moments that the real one lacks, so this one's may not be real.", "The moments vanish in a run with spin–orbit coupling, so the magnetic order that is given may exist only without it."]}, "run_times": {"this_property": ["HSE06 single point with band energies (8 atoms, 144 k-points, bands at 8 k-points, spin-polarised): 1.7 min on 16 vCPUs (AMD EPYC).", "PBEsol+U single point (8 atoms, 25 k-points, spin-polarised): 10 s on 4 vCPUs (AMD EPYC).", "HSE06 single point, unfinished (8 atoms, 144 k-points, spin-polarised): 5.0 h on 16 vCPUs (AMD EPYC).", "Together these used 80 vCPU-hours."]}}